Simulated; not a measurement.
{"series": "recombinative desorption, as the site changes (reaction: H* + H* → H₂(g); crystal: Si₀.₅Ge₀.₅; face: (001)-2×1; cover of the other sites: H; site's atoms: Ge and Ge; strain: that of growth on Si)", "what_changes": "the site", "about": "These values are gathered from the members' own records, and the series may have further members that aren't given here. A pair of members is compared in the methods that have both. The methods disagree on it if two put it in opposite orders, each by more than any stated margin, and it's otherwise too close to tell if one is within that margin. Signs are counted likewise. A percentage is null where the mean size is within the margin. Agreement between methods doesn't show that they're right.", "quantities": [{"quantity": "the largest rise on the whole way from the reactants to the products, any desorption included, in eV", "methods_and_checks": [{"for": ["at neighbouring atoms of two dimers in one row (Ge–H and Ge–H)"], "about": "Plane-wave PAW DFT on slabs in the DFT code, with no zero-point terms. A learned potential proposed the structures, r²SCAN+rVV10 converged them, and any other method is a single point on those. This sort of step missed our check against measurements. Against 6 measured barriers to the desorption of H₂ from Si, Ge and diamond, and of HCl and HBr from Ge, with zero-point terms added and the lowest of our mechanisms for each, r²SCAN+rVV10 was off by 0.33 eV on average (15% of their mean size), and too high in 4. On the same structures the error was 0.34 eV (15%) in HSE06-D3(BJ), 0.43 eV (19%) in rev-vdW-DF2, 0.49 eV (21%) in RPBE. Of 8 differences over 0.3 eV between those cases, r²SCAN+rVV10 had the right sign in 8, and was off by 0.63 eV (39%) on average. Most of the references rest on desorption peaks with an assumed prefactor, and are uncertain by about 15%. The largest misses, on diamond, are each for one mechanism. RPBE has no dispersion term, so can put a state that dispersion binds, as it does a large adsorbed molecule, far too high. The methods' agreement is therefore also counted without it."}, {"for": ["at the two atoms of one dimer (Ge–H and Ge–H)"], "about": "Plane-wave PAW DFT on slabs in the DFT code, with no zero-point terms. A learned potential proposed the structures, r²SCAN+rVV10 converged them, and any other method is a single point on those. This sort of step missed our check against measurements. Against 6 measured barriers to the desorption of H₂ from Si, Ge and diamond, and of HCl and HBr from Ge, with zero-point terms added and the lowest of our mechanisms for each, r²SCAN+rVV10 was off by 0.33 eV on average (15% of their mean size), and too high in 4. On the same structures the error was 0.34 eV (15%) in HSE06-D3(BJ), 0.43 eV (19%) in rev-vdW-DF2, 0.49 eV (21%) in RPBE. Of 8 differences over 0.3 eV between those cases, r²SCAN+rVV10 had the right sign in 8, and was off by 0.63 eV (39%) on average. Most of the references rest on desorption peaks with an assumed prefactor, and are uncertain by about 15%. The largest misses, on diamond, are each for one mechanism. RPBE has no dispersion term, so can put a state that dispersion binds, as it does a large adsorbed molecule, far too high. The methods' agreement is therefore also counted without it. A value “on a cluster” is a hybrid's on the slab, corrected to the named method on a cluster that is cut from it, and so isn't independent of that hybrid's."}], "members": [{"member": "at neighbouring atoms of two dimers in one row (Ge–H and Ge–H)", "note": "No saddle was found.", "r²SCAN+rVV10": 1.75, "HSE06-D3(BJ)": 1.81, "rev-vdW-DF2": 1.56, "RPBE": 1.42}, {"member": "at the two atoms of one dimer (Ge–H and Ge–H)", "note": "Its own record lists a doubt.", "r²SCAN+rVV10": 2.24, "HSE06-D3(BJ)": 2.26, "rev-vdW-DF2": 1.97, "RPBE": 2.01, "ωB97M-V on a cluster": 2.5}], "agreement": {"margin": 0.03, "all methods but RPBE and ωB97M-V on a cluster": {"on_each_member's_sign": {"agree": 2, "disagree": 0}, "on_each_pair's_order": {"agree": 1, "disagree": 0}}, "all methods": {"on_each_member's_sign": {"agree": 2, "disagree": 0}, "on_each_pair's_order": {"agree": 1, "disagree": 0}}, "HSE06-D3(BJ) against r²SCAN+rVV10": {"on_each_member's_sign": {"agree": 2, "disagree": 0}, "on_each_pair's_order": {"agree": 1, "disagree": 0}, "mean_difference": 0.04, "mean_absolute_difference_as_percent_of_the_mean_size": 2.0, "mean_absolute_difference_in_changes_between_members_as_percent_of_their_mean_size": 8.2}, "rev-vdW-DF2 against r²SCAN+rVV10": {"on_each_member's_sign": {"agree": 2, "disagree": 0}, "on_each_pair's_order": {"agree": 1, "disagree": 0}, "mean_difference": -0.23, "mean_absolute_difference_as_percent_of_the_mean_size": 11.5, "mean_absolute_difference_in_changes_between_members_as_percent_of_their_mean_size": 16.3}, "RPBE against r²SCAN+rVV10": {"on_each_member's_sign": {"agree": 2, "disagree": 0}, "on_each_pair's_order": {"agree": 1, "disagree": 0}, "mean_difference": -0.28, "mean_absolute_difference_as_percent_of_the_mean_size": 14.0, "mean_absolute_difference_in_changes_between_members_as_percent_of_their_mean_size": 20.4}}}, {"quantity": "the reaction energy, in eV", "methods_and_checks": [{"for": ["at neighbouring atoms of two dimers in one row (Ge–H and Ge–H)"], "about": "Plane-wave PAW DFT on slabs in the DFT code, with no zero-point terms. A learned potential proposed the structures, r²SCAN+rVV10 converged them, and any other method is a single point on those. This sort of step missed our check against measurements. Against 6 measured barriers to the desorption of H₂ from Si, Ge and diamond, and of HCl and HBr from Ge, with zero-point terms added and the lowest of our mechanisms for each, r²SCAN+rVV10 was off by 0.33 eV on average (15% of their mean size), and too high in 4. On the same structures the error was 0.34 eV (15%) in HSE06-D3(BJ), 0.43 eV (19%) in rev-vdW-DF2, 0.49 eV (21%) in RPBE. Of 8 differences over 0.3 eV between those cases, r²SCAN+rVV10 had the right sign in 8, and was off by 0.63 eV (39%) on average. Most of the references rest on desorption peaks with an assumed prefactor, and are uncertain by about 15%. The largest misses, on diamond, are each for one mechanism. RPBE has no dispersion term, so can put a state that dispersion binds, as it does a large adsorbed molecule, far too high. The methods' agreement is therefore also counted without it."}, {"for": ["at the two atoms of one dimer (Ge–H and Ge–H)"], "about": "Plane-wave PAW DFT on slabs in the DFT code, with no zero-point terms. A learned potential proposed the structures, r²SCAN+rVV10 converged them, and any other method is a single point on those. This sort of step missed our check against measurements. Against 6 measured barriers to the desorption of H₂ from Si, Ge and diamond, and of HCl and HBr from Ge, with zero-point terms added and the lowest of our mechanisms for each, r²SCAN+rVV10 was off by 0.33 eV on average (15% of their mean size), and too high in 4. On the same structures the error was 0.34 eV (15%) in HSE06-D3(BJ), 0.43 eV (19%) in rev-vdW-DF2, 0.49 eV (21%) in RPBE. Of 8 differences over 0.3 eV between those cases, r²SCAN+rVV10 had the right sign in 8, and was off by 0.63 eV (39%) on average. Most of the references rest on desorption peaks with an assumed prefactor, and are uncertain by about 15%. The largest misses, on diamond, are each for one mechanism. RPBE has no dispersion term, so can put a state that dispersion binds, as it does a large adsorbed molecule, far too high. The methods' agreement is therefore also counted without it. A value “on a cluster” is a hybrid's on the slab, corrected to the named method on a cluster that is cut from it, and so isn't independent of that hybrid's."}], "members": [{"member": "at neighbouring atoms of two dimers in one row (Ge–H and Ge–H)", "r²SCAN+rVV10": 1.75, "HSE06-D3(BJ)": 1.81, "rev-vdW-DF2": 1.56, "RPBE": 1.42}, {"member": "at the two atoms of one dimer (Ge–H and Ge–H)", "note": "Its own record lists a doubt.", "r²SCAN+rVV10": 1.42, "HSE06-D3(BJ)": 1.42, "rev-vdW-DF2": 1.01, "RPBE": 0.87, "ωB97M-V on a cluster": 1.52}], "agreement": {"margin": 0.03, "all methods but RPBE and ωB97M-V on a cluster": {"on_each_member's_sign": {"agree": 2, "disagree": 0}, "on_each_pair's_order": {"agree": 1, "disagree": 0}}, "all methods": {"on_each_member's_sign": {"agree": 2, "disagree": 0}, "on_each_pair's_order": {"agree": 1, "disagree": 0}}, "HSE06-D3(BJ) against r²SCAN+rVV10": {"on_each_member's_sign": {"agree": 2, "disagree": 0}, "on_each_pair's_order": {"agree": 1, "disagree": 0}, "mean_difference": 0.03, "mean_absolute_difference_as_percent_of_the_mean_size": 1.9, "mean_absolute_difference_in_changes_between_members_as_percent_of_their_mean_size": 18.2}, "rev-vdW-DF2 against r²SCAN+rVV10": {"on_each_member's_sign": {"agree": 2, "disagree": 0}, "on_each_pair's_order": {"agree": 1, "disagree": 0}, "mean_difference": -0.3, "mean_absolute_difference_as_percent_of_the_mean_size": 18.9, "mean_absolute_difference_in_changes_between_members_as_percent_of_their_mean_size": 66.7}, "RPBE against r²SCAN+rVV10": {"on_each_member's_sign": {"agree": 2, "disagree": 0}, "on_each_pair's_order": {"agree": 1, "disagree": 0}, "mean_difference": -0.44, "mean_absolute_difference_as_percent_of_the_mean_size": 27.8, "mean_absolute_difference_in_changes_between_members_as_percent_of_their_mean_size": 66.7}}}]}